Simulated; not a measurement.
{"material": "amorphous Zr₂Al₂O₇", "defect": "W in place of Zr", "method": "These results are calculated by density functional theory, in the hybrid HSE06 unless a key names another functional. The film is modelled by 6 periodic cells, with no surface, which were chosen from 8 for a low energy and a wide gap. First the learned potential PET-MAD-S 1.6 quenched them from the melt at about 60 K/ps, with springs to keep hot anions from pairing. r²SCAN then aged each by keeping whichever of over 100 local disturbances lowered it, and r²SCAN+rVV10 relaxed it to zero stress. Plain r²SCAN then relaxed its atoms once more. Each site is a random Zr atom of a cell. The film only relaxes about the defect, and isn't melted or annealed with it, so an impurity that was there during growth may be bonded otherwise. Our plane-wave PAW DFT code relaxed each charge at fixed volume and spin, first in r²SCAN (500 eV) from distorted starts and from the neighbouring charges' structures, and then in HSE06 (450 eV) from the best of those, at Γ. Spin–orbit coupling and zero-point motion are left out. Charged cells have Kumagai and Oba's correction, and vertical levels that of Gake et al., both in our own code, with the film's dielectric constants from perturbation theory in r²SCAN, at Γ in one to three of its cells.", "known_error": "In our tests, mostly on vacancies, H and main-group guests in oxides and nitrides, a site's thermodynamic level in HSE06 moved by 0.05 eV in VASP at the same structures (root mean square), by 0.2 in a cell four times as large, and by 0.2 with 60% more starts, which moved a mean of six sites by 0.1. Most hardly moved, and a few by 1 eV or more. Those starts moved HSE06's vertical levels by 0.4 eV, and formation energies in both HSE06 and r²SCAN by 0.2, apart from two sites in Si₃N₄. Where we compared them, HSE06's gaps of such cells lay from about 1.5 eV under measured ones (SiO₂ and AlN) to about 1 over (Nb₂O₅), so whether a level near an edge is in a real film's gap isn't settled.", "check_against_measurements": "In HSE06, eleven vertical levels in amorphous oxides were 0.9 eV from measured absorption, photoemission and detrapping energies (root mean square), which misses our bar of 0.6, though an absorption also has the attraction that these leave out. The error in a change was 1.2 eV, against 2.1 for predicting none. HSE06's thermodynamic levels in two silicate glasses failed against redox potentials in melts: under 80% of pairs were in order, and changes were worse than predicting none. A melt compensates each charge and these cells don't, and the errors follow the defect's charge, by about 1 eV for each unit.", "definitions": "A level is the Fermi level at which two relaxed charges are equal in energy, whatever barrier lies between them. A vertical level keeps the atoms of its first charge, and has no attraction between electron and hole. Each method's edges are its own highest filled and lowest empty levels of the same cell with nothing added. They can be tail states, and they and the film's own traps can lie on the miscoordinated atoms that a fast quench leaves. U is the level at which a charge gains an electron less that at which it loses one. It is given only at sites where every carrier is on or beside the defect, and the spin on the W changes in both steps with no bond between anions made or broken, so its mean needn't be the difference of the mean levels. A carrier counts as spread if under about half of it lies in a sphere of 15 atoms' volume. So small a cell can't hold a shallow, hydrogen-like state. A state with no unpaired electron is spin-restricted. Each method has its own state of each charge, which is the lowest that it found, except that one with a spread carrier has to be 0.7 eV lower to count, and one with a carrier trapped elsewhere 0.5 eV. Charges that weren't tried can be lower, as the film itself can trap further carriers. A bond is any contact within 0.45 Å of the covalent radii's sum that no third atom bridges at over 80°. Formation energies have the Fermi level at the method's own valence edge, and exchange atoms with bcc W and ω-Zr. They leave out what the glass itself gained, where undoing the defect shows a gain. If the W held all the change, its formal valence would be the charge plus 4. An atom's spin or share is that in its Voronoi cell.", "charges_tried": ["+2", "+1", "0", "−1"], "site": "2 of 6", "place_angstrom": [4.92, 5.83, 7.11], "bonds_of_the_Zr_that_was_there_in_r2scan": "O at 2.00, O at 2.01, O at 2.10, O at 2.21, O at 2.25, O at 2.27, O at 2.39 Å", "the_host_cells_atoms_by_number_of_bonds_in_r2scan": {"Al": {"4": 7, "5": 10, "6": 3}, "O": {"2": 1, "3": 44, "4": 24, "5": 1}, "Zr": {"5": 1, "6": 4, "7": 10, "8": 5}}, "structure_before_relaxing_made_from_the_r2scan_host": {"lattice_angstrom": [[10.906, -0.056, -0.169], [-0.057, 10.584, 0.031], [-0.17, 0.031, 10.558]], "positions_angstrom": {"Al1": [3.55, 3.93, 9.39], "Al2": [6.1, 5.06, 1.66], "Al3": [6.37, 8.73, 8.16], "Al4": [2.34, 6.41, 5.36], "Al5": [7.37, 2.56, -0.12], "Al6": [3.26, 8.27, 7.89], "Al7": [9.19, 10.02, 7.3], "Al8": [7.34, 7.09, 10.39], "Al9": [6.21, 3.18, 7.43], "Al10": [3.85, 9.82, 2.45], "Al11": [1.69, 1.82, 9.35], "Al12": [5.55, 7.2, 3.31], "Al13": [10.15, 10.46, 10.35], "Al14": [8.52, 5.2, 7.94], "Al15": [10.39, 1.71, 5.35], "Al16": [9.75, 10.48, 2.83], "Al17": [2.32, 9.44, 0.17], "Al18": [3.51, 9.02, 5.2], "Al19": [0.51, 7.87, 9.12], "Al20": [1.7, 11.08, 6.83], "O21": [8.63, 7.05, 11.61], "O22": [9.28, 9.27, 5.56], "O23": [7.06, 4.76, 7.01], "O24": [3.32, 0.02, 4.25], "O25": [10.43, 8.75, 7.73], "O26": [4.67, 5.93, 2.3], "O27": [8.99, 6.41, 6.73], "O28": [6.18, 1.02, -0.25], "O29": [7.41, 1.8, 1.68], "O30": [6.36, 7.21, 7.3], "O31": [5.49, 0.22, 2.3], "O32": [6.04, 6.27, 0.26], "O33": [1.94, 3.55, 8.69], "O34": [9.99, 4.17, 8.03], "O35": [9.24, 3.93, 2.27], "O36": [2.39, 9.46, 6.8], "O37": [4.09, 9.04, 0.71], "O38": [6.7, 1.2, 4.71], "O39": [6.93, 7.88, 4.49], "O40": [4.21, 8.38, 3.57], "O41": [0.64, 4.02, 0.69], "O42": [9.15, 10.62, 1.08], "O43": [0.5, 9.16, -0.08], "O44": [4.7, 9.33, 8.39], "O45": [0.96, 0.86, 5.25], "O46": [6.14, 3.69, 0.49], "O47": [4.06, 6.75, 8.67], "O48": [0.84, 3.34, 3.15], "O49": [7.54, 2.78, 8.6], "O50": [1.65, 8.02, 4.74], "O51": [10.92, 3.38, 5.59], "O52": [9.26, 1.2, 6.61], "O53": [9.32, 6.59, 4.29], "O54": [0.67, 1.4, 7.9], "O55": [0.88, 6.72, 7.64], "O56": [3.35, 5.02, 0.09], "O57": [2.49, 0.24, 9.57], "O58": [-0.05, 6.53, 10.08], "O59": [3.41, 3.38, 2.35], "O60": [6.54, 8.3, 1.95], "O61": [11.32, 0.77, 2.28], "O62": [11.07, 1.51, 10.19], "O63": [7.11, 5.95, 2.95], "O64": [2.27, 8.2, 9.41], "O65": [4.89, 4.11, 8.3], "O66": [5.38, 5.88, 4.95], "O67": [2.07, 9.42, 2.02], "O68": [2.35, 6.92, 1.37], "O69": [2.64, 5.55, 3.83], "O70": [3.66, 2.33, 10.12], "O71": [8.97, 2.99, 10.47], "O72": [9.2, 0.17, 8.93], "O73": [9.46, 1.5, 3.8], "O74": [3.62, 7.45, 6.23], "O75": [7.02, 8.71, 9.83], "O76": [3.27, 2.56, 4.76], "O77": [5.43, 3.31, 5.74], "O78": [3.28, 1.29, 7.22], "O79": [8.42, 4.11, 4.71], "O80": [0.2, 5.95, 2.46], "O81": [8.19, 5.76, 9.53], "O82": [10.3, 8.76, 2.85], "O83": [5.84, 3.52, 2.98], "O84": [8.05, 9.89, 3.18], "O85": [5.15, 9.82, 5.7], "O86": [5.7, 1.45, 7.48], "O87": [7.44, 9.72, 7.21], "O88": [2.92, 5.02, 6.4], "O89": [0.59, 5.84, 5.43], "O90": [3.26, 0.96, 1.84], "Zr91": [4.24, 4.26, 4.19], "Zr92": [4.08, 6.97, 0.2], "Zr93": [8.42, 7.77, 2.87], "Zr94": [7.63, 2.58, 3.56], "Zr95": [2.12, 1.52, 3.42], "Zr96": [1.18, 7.86, 2.78], "Zr97": [10.49, 2.47, 1.46], "Zr98": [7.51, 5.91, 5.24], "Zr99": [4.69, 1.32, 5.65], "Zr100": [6.97, 10.15, 1.22], "Zr101": [7.13, 9.82, 5.18], "Zr102": [10.48, 7.59, 5.98], "Zr103": [9.57, 2.16, 8.51], "Zr104": [4.47, 0.68, 8.89], "Zr105": [0.96, 4.65, 7.22], "Zr106": [4.93, 2.12, 1.46], "Zr107": [10.36, 4.63, 3.93], "Zr108": [2.13, 4.92, 1.82], "Zr109": [9.77, 5.38, 10.95], "W110": [4.92, 5.83, 7.11]}}, "gap_in_hse06_ev": 5.45, "gap_in_r2scan_ev": 4.21, "levels": [{"charges": "+2/+1", "above_valence_edge_in_hse06_ev": 2.98, "below_conduction_edge_in_hse06_ev": 2.47, "above_valence_edge_in_r2scan_ev": 2.31}, {"charges": "+1/0", "above_valence_edge_in_hse06_ev": 3.69, "below_conduction_edge_in_hse06_ev": 1.76, "above_valence_edge_in_r2scan_ev": 2.95}, {"charges": "0/−1", "above_valence_edge_in_hse06_ev": 4.79, "below_conduction_edge_in_hse06_ev": 0.66, "above_valence_edge_in_r2scan_ev": 3.96}], "vertical_levels": [{"from_charge": "+2", "to_charge": "+1", "above_valence_edge_in_hse06_ev": 3.99, "below_conduction_edge_in_hse06_ev": 1.46}, {"from_charge": "+1", "to_charge": "+2", "above_valence_edge_in_hse06_ev": 1.96, "below_conduction_edge_in_hse06_ev": 3.48}, {"from_charge": "+1", "to_charge": "0", "above_valence_edge_in_hse06_ev": 4.73, "below_conduction_edge_in_hse06_ev": 0.71}, {"from_charge": "0", "to_charge": "+1", "above_valence_edge_in_hse06_ev": 2.61, "below_conduction_edge_in_hse06_ev": 2.83}, {"from_charge": "−1", "to_charge": "0", "above_valence_edge_in_hse06_ev": 3.5, "below_conduction_edge_in_hse06_ev": 1.94}], "u_by_charge_in_hse06_ev": {"+1": 0.71, "0": 1.1}, "states_in_hse06": [{"charge": "+2", "unpaired_electrons": 0, "lowest_of_the_charges_tried_at_fermi_levels": "below 2.98 eV", "formation_energy_in_r2scan_ev": 0.79, "correction_included_in_hse06_ev": 0.47, "bonds_of_the_added_W": "O at 1.84, O at 1.86, O at 1.97, O at 2.02, O at 2.03, O at 2.06, O at 2.11 Å", "unpaired_electrons_tried_in_either_method": [0], "starts": {"HSE06": 1, "r²SCAN": 6}, "largest_force_ev_per_angstrom": 0.033, "relaxed_positions_of_atoms_that_moved_over_0.15_angstrom": {"Al5": [7.39, 2.44, 0.22], "Al9": [6.23, 3.29, 7.25], "Al14": [8.47, 4.94, 7.98], "O22": [9.2, 9.08, 5.61], "O23": [6.71, 5.06, 6.98], "O27": [8.93, 6.15, 6.73], "O29": [7.41, 1.75, 1.87], "O30": [6.08, 7.33, 7.36], "O34": [10.18, 4.19, 8.23], "O38": [6.69, 1.04, 4.75], "O49": [7.87, 3.2, 7.92], "O50": [1.82, 8.0, 4.66], "O52": [9.31, 1.07, 6.55], "O58": [0.03, 6.64, 10.23], "O65": [4.85, 4.28, 8.15], "O66": [5.29, 5.88, 5.12], "O70": [3.9, 2.42, 10.11], "O71": [8.86, 2.77, 10.32], "O77": [5.66, 3.21, 5.54], "O86": [5.72, 1.62, 7.54], "O88": [3.13, 5.11, 6.41], "Zr94": [7.51, 2.51, 3.74], "Zr102": [10.36, 7.41, 6.1]}}, {"charge": "+1", "unpaired_electrons": 1, "carriers": "on or beside the defect", "lowest_of_the_charges_tried_at_fermi_levels": "above 2.98 eV and below 3.69 eV", "formation_energy_in_r2scan_ev": 3.1, "correction_included_in_hse06_ev": 0.12, "bonds_of_the_added_W": "O at 1.88, O at 1.92, O at 2.03, O at 2.07, O at 2.08, O at 2.10, O at 2.17 Å", "atoms_with_most_spin": [{"atom": "W110", "spin": 0.71}], "unpaired_electrons_tried_in_either_method": [1], "starts": {"HSE06": 1, "r²SCAN": 9}, "largest_force_ev_per_angstrom": 0.018, "relaxed_positions_of_atoms_that_moved_over_0.15_angstrom": {"Al5": [7.4, 2.44, 0.24], "Al9": [6.2, 3.33, 7.26], "Al14": [8.46, 4.94, 7.95], "O22": [9.2, 9.1, 5.62], "O23": [6.75, 5.06, 6.96], "O27": [8.96, 6.16, 6.72], "O28": [6.33, 1.01, -0.24], "O29": [7.4, 1.75, 1.89], "O30": [6.19, 7.33, 7.34], "O34": [10.19, 4.19, 8.2], "O35": [9.31, 4.0, 2.16], "O38": [6.7, 1.01, 4.75], "O49": [7.86, 3.19, 7.94], "O50": [1.81, 8.01, 4.66], "O58": [0.02, 6.64, 10.21], "O65": [4.86, 4.27, 8.16], "O70": [3.9, 2.42, 10.12], "O71": [8.86, 2.78, 10.34], "O77": [5.71, 3.18, 5.51], "O86": [5.72, 1.63, 7.54], "Zr94": [7.49, 2.52, 3.77], "Zr102": [10.36, 7.42, 6.09], "W110": [4.89, 5.99, 7.08]}}, {"charge": "0", "unpaired_electrons": 2, "carriers": "on or beside the defect", "lowest_of_the_charges_tried_at_fermi_levels": "above 3.69 eV and below 4.79 eV", "formation_energy_in_r2scan_ev": 6.05, "bonds_of_the_added_W": "O at 1.98, O at 2.01, O at 2.08, O at 2.08, O at 2.14, O at 2.14, O at 2.23 Å", "atoms_with_most_spin": [{"atom": "W110", "spin": 1.44}], "unpaired_electrons_tried_in_either_method": [0, 2], "starts": {"HSE06": 1, "r²SCAN": 12}, "largest_force_ev_per_angstrom": 0.016, "relaxed_positions_of_atoms_that_moved_over_0.15_angstrom": {"Al5": [7.41, 2.42, 0.26], "Al9": [6.2, 3.32, 7.26], "Al14": [8.45, 4.91, 7.96], "O22": [9.16, 9.09, 5.64], "O23": [6.8, 5.03, 6.99], "O27": [8.98, 6.15, 6.75], "O28": [6.33, 1.0, -0.22], "O29": [7.4, 1.74, 1.92], "O30": [6.25, 7.4, 7.11], "O34": [10.17, 4.18, 8.24], "O35": [9.32, 4.02, 2.15], "O38": [6.7, 0.98, 4.76], "O49": [7.86, 3.15, 7.98], "O50": [1.79, 8.0, 4.66], "O58": [0.03, 6.65, 10.22], "O65": [4.84, 4.21, 8.13], "O70": [3.9, 2.42, 10.12], "O71": [8.87, 2.77, 10.37], "O77": [5.75, 3.16, 5.48], "O86": [5.72, 1.61, 7.52], "Zr94": [7.47, 2.53, 3.82], "Zr101": [7.09, 9.65, 5.26], "Zr102": [10.35, 7.43, 6.1], "W110": [4.88, 5.97, 7.02]}}, {"charge": "−1", "unpaired_electrons": 3, "carriers": "on or beside the defect", "lowest_of_the_charges_tried_at_fermi_levels": "above 4.79 eV", "formation_energy_in_r2scan_ev": 10.0, "correction_included_in_hse06_ev": 0.09, "bonds_of_the_added_W": "O at 2.01, O at 2.06, O at 2.09, O at 2.12, O at 2.13, O at 2.15 Å", "atoms_with_most_spin": [{"atom": "W110", "spin": 2.1}, {"atom": "O30", "spin": 0.11, "from_the_added_atom_angstrom": 2.1, "bonds": "Al at 1.76, W at 2.06, Zr at 2.43 Å"}, {"atom": "O88", "spin": 0.1, "from_the_added_atom_angstrom": 2.1, "bonds": "Al at 1.84, Zr at 2.04, W at 2.13 Å"}], "other_minima": [{"uncorrected_energy_over_this_in_hse06_ev": 0.22, "unpaired_electrons": 1}, {"uncorrected_energy_over_this_in_hse06_ev": 0.31, "unpaired_electrons": 1}], "unpaired_electrons_tried_in_either_method": [1, 3], "starts": {"HSE06": 3, "r²SCAN": 16}, "largest_force_ev_per_angstrom": 0.007, "relaxed_positions_of_atoms_that_moved_over_0.15_angstrom": {"O23": [7.38, 4.57, 6.99], "O34": [10.04, 4.16, 8.18], "O70": [3.88, 2.36, 10.09], "O77": [5.58, 3.24, 5.65], "O88": [2.79, 5.07, 6.52], "Zr98": [7.45, 5.92, 5.41], "W110": [4.69, 5.91, 6.99]}}]}